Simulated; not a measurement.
{"formula": "Rb4SiSe4", "space_group": "P4_2/nmc", "property": "relaxed structure and formation energy", "method": {"name": "r²SCAN+rVV10", "program": "dft"}, "notes": ["A learned potential took the relaxation's first steps, and DFT finished it. No distortion of lower symmetry was looked for, except any that an order of spins or orbitals brings, so the crystal may be unstable against one.", "The hull is built from a list of measured and predicted phases of these elements, in the same method. Most of those were relaxed by a learned potential and then loosely by DFT, which in a few left the potential's cell as it was.", "The formation energy is relative to bcc Rb, diamond Si and trigonal Se.", "The gap in r²SCAN+rVV10 is typically 20 to 30% too narrow, by our tests."], "structure": {"origin_choice": 2, "cell": {"a": 9.406, "c": 7.09}, "sites": [["Rb", "8g", 0.25, 0.026, 0.5916], ["Si", "2a", 0.75, 0.25, 0.75], ["Se", "8g", 0.25, 0.5465, 0.0725]], "relaxed_in": "r²SCAN+rVV10", "before_relaxation": {"source": "a calculated one from the Alexandria database", "space_group": "P4_2/nmc", "origin_choice": 2, "cell": {"a": 9.576, "c": 7.278}, "sites": [["Rb", "8g", 0.25, 0.0226, 0.5915], ["Si", "2a", 0.75, 0.25, 0.75], ["Se", "8g", 0.25, 0.5482, 0.0745]]}}, "values": {"formation_energy_eV_per_atom": -1.25, "energy_above_hull_meV_per_atom": 20, "cohesive_energy_eV_per_atom": 3.35, "band_gap_eV": 2.6, "gap_is_direct": true, "least_direct_gap_eV": 2.6, "density_g_per_cm3": 3.63, "volume_Å3_per_atom": 34.85, "magnetic_order": "none", "dimensions_of_bonding": 3, "is_polar": false, "nearest_neighbours_Å": {"Si–Se": 2.29, "Rb–Se": 3.43}, "neighbours": {"Rb": "6 Se at 3.43 to 3.74 Å and 1 Si at 3.55 Å", "Si": "4 Se at 2.29 Å [SiSe₄ tetrahedron]", "Se": "1 Si at 2.29 Å and 6 Rb at 3.43 to 3.74 Å"}, "lowest_mixture_of_other_formulas": [{"formula": "Rb3SiSe3", "space_group": "C2/m", "share_of_atoms": 0.778, "formation_energy_eV_per_atom": -1.24, "structure_is_from": "our own calculations"}, {"formula": "Rb2Se2", "space_group": "Pbam", "share_of_atoms": 0.222, "formation_energy_eV_per_atom": -1.117, "structure_is_by_analogy": true}], "energy_above_that_mixture_meV_per_atom": -37}, "notes_on_the_results": {"notes": ["The crystal lies 20 meV per atom above another structure of this formula, one built by analogy with a form of Cs₄SiSe₄, in space group P-43n. That structure has a formation energy of −1.270 eV per atom and 34.7 Å³ per atom, and is listed with 72 atoms in its primitive cell. On its own mesh of k-points, that structure's gap is 2.9 eV in r²SCAN+rVV10.", "The relaxed crystal is itself among the listed phases, one from Alexandria.", "No moments survive from a start with parallel spins.", "The band gap is direct, at Γ."], "on_the_method": {"known_error": "On compounds with a large volume per atom in our tests, it missed measured formation enthalpies by 0.06 eV per atom and volumes by 1.7% on average. Its competing phases and elements may have used any of our builds. Put on one zero, their energies agreed within 0.13 meV per atom in nine of ten, but about one magnetic run in fifty ended in another state."}}, "run_times": {"relaxation_and_ground_state": ["The learned potential PET-MAD, first guess at the structure, which DFT may not use (18 atoms): 18 s on 4 vCPUs (Intel Xeon).", "r²SCAN+rVV10 single point, 2 runs (18 atoms): 26 s (72 k-points) and 31 s (16 k-points, spin-polarised) on 4 vCPUs (Intel Xeon Platinum 8488C).", "r²SCAN+rVV10 relaxation (18 atoms, 16 k-points, 6 steps): 33 s on 4 vCPUs (Intel Xeon 6975P-C).", "r²SCAN+rVV10 single point with band energies (18 atoms, 16 k-points, bands at 27 k-points): 7 s on 16 vCPUs (AMD EPYC 9R45).", "r²SCAN+rVV10 single point with band energies (18 atoms, 16 k-points, bands at 7 k-points): 25 s on 4 vCPUs (Intel Xeon Platinum 8375C).", "Together these used 11 vCPU-minutes."]}}